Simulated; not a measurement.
{"formula": "Ta2O5", "space_group": "C2/c", "property": "a dopant's or impurity's charge states, levels and formation energy", "of": {"defect": "Zr on Ta's site"}, "series": ["Guests on Ta's site in Ta2O5 (C2/c)", "Zr on Ta's site in different crystals"], "results": {"r²SCAN": {"method": {"name": "r²SCAN supercell at one k-point, searched from several starting structures in PBEsol, corrected for its size, and set against HSE06's band edges, with the energies of the states that are stable or nearly so from a larger supercell of 168 atoms", "program": "VASP 6.6.1 for the supercells and the alignment of the band edges, and our DFT code for the host's permittivities, gap in HSE06 and competing phases, with our own scripts for the search, the relaxations and the size correction", "known_error": "As it's run here, against 33 measured levels of 4d and 5d metals on a site (21 in Si or Ge), this method was 0.18 eV off on average, or 14% of the gap (35% at worst), and mostly too high, where guessing mid-gap is 26% off. Any that it didn't find in the gap (5) count as at its edge. That passed our mark. As it's run here, 23 levels of single acceptors were 0.20 eV from measured ones on average, or 48% of their mean depth, and mostly too deep. It gave no value for 1 more, which may be the harder ones. The tests of the method as it's run here weren't blind: the calculation, and our rules for which values count, were refined after results on those cases had been seen, though nothing was fitted to them. With earlier builds and no larger supercell, a blind test missed our pass mark on 15 acceptors, whose depths were 0.20 eV from measured ones on average (75% of the mean depth), and mostly too large. Localised holes have come out as much as 0.8 eV too deep, which for Zn in Ga₂O₃ was 108% of the measured depth. Formation energies were checked only for 8 interstitial 3d metals in Si, and were 0.43 eV (16%) from measured ones on average, and mostly too low.", "formation_energies": "They are VASP's, all raised by 0.10 eV, which is our DFT code's difference from it on single points at a charge of −1, each with its own elements. That is because VASP's PAW files here are lighter."}, "values": {"host_band_gap_in_HSE06_eV": 4.74, "stable_charges": [1, 0, -1], "transition_levels": [{"charges": "+1/0", "rests_on": "the carrier's orbital in the distorted cell without it, which avoids self-interaction", "above_valence_band_eV": 0.8, "below_conduction_band_eV": 3.94}, {"charges": "0/-1", "rests_on": "the carrier's orbital in the distorted cell without it, which avoids self-interaction", "above_valence_band_eV": 0.82, "below_conduction_band_eV": 3.92, "kind": "hole localised at the defect"}], "formation_energy_with_fermi_level_at_valence_band_top_eV": {"+1": 1.45, "0": 2.25, "-1": 3.07}, "formation_energy_with_fermi_level_in_mid_gap_eV": 0.7, "growth_for_these_energies": {"favours_the_defect": "most", "chemical_potentials_from_elements_at_0_K_eV": {"Zr": -9.04, "Ta": -8.07}, "in_equilibrium_with": ["O₂ gas at 1000 K and 1 bar", "solid ZrO₂ from the Materials Project"]}, "unpaired_electrons": {"+1": 0, "0": 1, "-1": 0}, "capture_of_a_carrier": {"charge_before": 0, "captures": "electron", "zero_phonon_line_eV": 3.92, "relaxation_energy_eV": 1.2, "mean_phonon_energy_meV": 54, "huang_rhys_factor": 22.1, "classical_barrier_to_nonradiative_capture_eV": 1.54, "emission_peak_if_radiative_eV": 2.72, "emission_width_at_300_K_eV": 0.68}, "further_charges_may_be_stable": true}, "bader_charges": {"method": "Bader's partition of r²SCAN's density in our DFT code, on VASP's structures and spins, in units of e. They are usually much smaller than formal charges.", "by_the_cell's_charge": {"+1": {"guest": 2.68, "atom_that_it_replaces": 3.05, "nearest_neighbours": [{"element": "O", "count": 6, "mean_charge": -1.06, "in_the_perfect_crystal": -1.23}]}, "−1": {"guest": 2.71, "atom_that_it_replaces": 3.05, "nearest_neighbours": [{"element": "O", "count": 6, "mean_charge": -1.25, "in_the_perfect_crystal": -1.23}]}}}, "second_code": {"method": "Our DFT code repeated the stable states in r²SCAN as single points on VASP's structures and spins, with its own PAW files and its own energies of the elements. It then searched each for a lower electronic state, with the spin free and the atoms held. The structures, the band edges, any change in a larger supercell and any hydrogen-like estimate are taken from the first calculation, so those aren't checked. For a localised carrier only the closed shell at its structure was repeated, since its energy is taken from that.", "levels_above_valence_band": {"(+1/0)": {"VASP_eV": 0.8, "dft_eV": 0.83, "difference_as_percent_of_the_gap": 0.7}, "(0/−1)": {"VASP_eV": 0.82, "dft_eV": 0.83, "difference_as_percent_of_the_gap": 0.1}}, "formation_energy_from_the_elements_in_mid_gap": {"VASP_eV": -0.37, "dft_eV": -0.28, "difference_as_percent": 25.9}, "search_by_charge": {"+1": "It found no state more than 0.05 eV lower.", "−1": "It found no state more than 0.05 eV lower."}}}, "HSE06": {"method": {"name": "HSE06 supercell at one k-point, with the atoms relaxed from where r²SCAN left them after a search in PBEsol, and corrected for its size, with r²SCAN's changes of energy in a larger supercell of 168 atoms", "program": "Our DFT code, after the semilocal runs in VASP 6.6.1, with our own scripts for the search, the relaxations and the size correction", "known_error": "As it's run here, against 33 measured levels of 4d and 5d metals on a site (21 in Si or Ge), this method was 0.12 eV off on average, or 10% of the gap (32% at worst), and mostly too high, where guessing mid-gap is 26% off. Any that it didn't find in the gap (6) count as at its edge. That passed our mark. As it's run here, 22 levels of single acceptors were 0.12 eV from measured ones on average, or 29% of their mean depth. It gave no value for 2 more, which may be the harder ones. The tests of the method as it's run here weren't blind: the calculation, and our rules for which values count, were refined after results on those cases had been seen, though nothing was fitted to them. It usually binds a localised hole less deeply than the study in r²SCAN does."}, "values": {"host_band_gap_eV": 4.75, "stable_charges": [1, -1], "transition_levels": [{"charges": "+1/-1", "above_valence_band_eV": 0.94, "below_conduction_band_eV": 3.81}], "further_charges_may_be_stable": true}, "second_code": {"method": "For a random sample, VASP repeated this study in HSE06 with its own PAW files, from the same structures of r²SCAN's, which it relaxed. It shares the host's gap, the step from the supercell's k-point to the valence-band top, the permittivity and r²SCAN's changes in a larger supercell. It tried only the spins that r²SCAN had, and made no search for a lower state.", "levels_above_valence_band": {"(+1/−1)": {"dft_eV": 0.94, "VASP_eV": 0.91, "difference_as_percent_of_the_gap": -0.8}}, "formation_energy_from_the_elements_in_mid_gap": {"dft_eV": -0.3, "VASP_eV": -0.43, "difference_as_percent": -44.2}}}, "DD-RSH-CAM": {"method": {"name": "DD-RSH-CAM supercell at one k-point, with the atoms relaxed from where r²SCAN left them after a search in PBEsol, and corrected for its size, with r²SCAN's changes of energy in a larger supercell of 168 atoms", "program": "Our DFT code, after the semilocal runs in VASP 6.6.1, with our own scripts for the search, the relaxations and the size correction", "known_error": "As it's run here, against 31 measured levels of 4d and 5d metals on a site (21 in Si or Ge), this method was 0.17 eV off on average, or 13% of the gap (32% at worst), and mostly too high, where guessing mid-gap is 25% off. Any that it didn't find in the gap (6) count as at its edge. That passed our mark. It gave no value for 2 more. As it's run here, 20 levels of single acceptors were 0.53 eV from measured ones on average, or 122% of their mean depth, and mostly too deep. We count that as a miss. It gave no value for 4 more, which may be the harder ones. The tests of the method as it's run here weren't blind: the calculation, and our rules for which values count, were refined after results on those cases had been seen, though nothing was fitted to them. Localised holes have come out over 1 eV too deep, which for Li in MgO is over 150% of the measured depth."}, "values": {"host_band_gap_eV": 5.64, "stable_charges": [1, 0, -1], "transition_levels": [{"charges": "+1/0", "above_valence_band_eV": 1.55, "below_conduction_band_eV": 4.09}, {"charges": "0/-1", "above_valence_band_eV": 1.67, "below_conduction_band_eV": 3.97}], "capture_of_a_carrier": {"charge_before": 0, "captures": "electron", "zero_phonon_line_eV": 3.97, "relaxation_energy_eV": 1.79, "mean_phonon_energy_meV": 53, "huang_rhys_factor": 34.0, "classical_barrier_to_nonradiative_capture_eV": 0.67, "emission_peak_if_radiative_eV": 2.19, "emission_width_at_300_K_eV": 0.82}, "further_charges_may_be_stable": true}, "second_code": {"method": "For a random sample, VASP repeated this study in DD-RSH-CAM with its own PAW files, from the same structures of r²SCAN's, which it relaxed. It shares the host's gap, the step from the supercell's k-point to the valence-band top, the permittivity and r²SCAN's changes in a larger supercell. It tried only the spins that r²SCAN had, and made no search for a lower state.", "levels_above_valence_band": {"(+1/0)": {"dft_eV": 1.55, "VASP_eV": 1.45, "difference_as_percent_of_the_gap": -1.9}, "(0/−1)": {"dft_eV": 1.67, "VASP_eV": 1.7, "difference_as_percent_of_the_gap": 0.6}}}}}, "formation_energy_from_the_elements_in_mid_gap": {"about": "The guest comes from its element at 0 K, and any atom that it replaces returns to its own, so no compound limits their chemical potentials. The Fermi level is in the middle of HSE06's gap, and each method has its own lowest charge there. The elements have r²SCAN's structures and magnetic orders in each method, but for weak moments and moves worth under 0.05 eV, and any change that r²SCAN found in a larger supercell is added in each. Unless it's noted otherwise, the r²SCAN and rev-vdW-DF2 values are VASP's, shifted by our DFT code's difference from it on single points in r²SCAN. The HSE06 value comes from the same code and supercells as its levels, with no dispersion forces. The rev-vdW-DF2 value comes from single points in VASP on r²SCAN's structures and spins, at each charge within 0.5 eV of the lowest in r²SCAN. HSE06's and rev-vdW-DF2's formation energies haven't been checked against measurements. HSE06's value rests on elemental Ta and Zr, and a hybrid is poorly suited to a metal with partly filled d bands.", "r²SCAN": {"program": "VASP, shifted towards our DFT code", "charge": -1, "energy_eV": -0.28}, "HSE06": {"program": "our DFT code", "charge": -1, "energy_eV": -0.3, "by_charge_with_fermi_level_at_valence_band_top_eV": {"+1": 0.18, "−1": 2.07}}, "rev-vdW-DF2": {"program": "VASP, shifted towards our DFT code", "charge": -1, "energy_eV": -0.28}, "agreement": {"on_the_sign": "they agree", "spread_eV": 0.02, "spread_as_percent_of_the_mean_size": 7}}, "explaining_quantities": {"about": "These are for the first supercell, and the charges that came out stable, except those whose energy is only an estimate. Each functional relaxes from the last one's structure, and stops once it's predicted to gain under 8 meV more (16 in r²SCAN, after its first step), so distances may be a few hundredths of an Å off its own minimum, or still the last one's. One k-point can split bonds that should be equal, by as much as 6% for a soft centre in a narrow gap, and so a splitting of that size doesn't show a real distortion. A guest's move off its site may be false too. Orbitals are Kohn–Sham ones at the supercell's one k-point, which misses the band edges, and count from that functional's own valence-band top with no correction for the cell's charge, so they aren't transition levels. The nearest atoms needn't all be bonded.", "host_band_edges_on_r²SCAN's_structure_with_the_mean_potentials_aligned": {"r²SCAN": {"valence_band_top_eV": 0.0, "conduction_band_bottom_eV": 3.63}, "HSE06": {"valence_band_top_eV": -0.72, "conduction_band_bottom_eV": 4.02}}, "host_static_permittivity_in_r²SCAN_principal_values": [20.1, 29.1, 47.3], "r²SCAN": {"moments_and_shares": "within VASP's atomic spheres", "nearest_atoms_of_the_replaced_atom_Å": {"O": [1.84, 1.91, 1.99, 1.99, 2.13, 2.16]}, "by_charge": {"+1": {"nearest_atoms_Å": {"O": [1.95, 1.96, 1.99, 2.17, 2.26, 2.28]}, "guest_off_its_site_Å": 0.27, "largest_move_of_a_host_atom_Å": 0.73, "the_cell's_moment_μB": 0, "highest_filled_orbital": {"eV": -0.07, "percent_on_the_guest": 0}, "lowest_empty_orbital": {"eV": 3.4, "percent_on_the_guest": 0}}, "0": {"nearest_atoms_Å": {"O": [1.98, 2.06, 2.07, 2.08, 2.12, 2.22]}, "guest_off_its_site_Å": 0.14, "largest_move_of_a_host_atom_Å": 0.16, "percent_of_the_trapped_carrier_on_the_guest": 4}, "-1": {"no_atom_moved_in_this_functional": true, "nearest_atoms_Å": {"O": [1.95, 2.01, 2.06, 2.09, 2.22, 2.23]}, "guest_off_its_site_Å": 0.04, "largest_move_of_a_host_atom_Å": 0.15, "the_cell's_moment_μB": 0, "highest_filled_orbital": {"eV": -0.1, "percent_on_the_guest": 0}, "lowest_empty_orbital": {"eV": 3.76, "percent_on_the_guest": 0}}}}, "HSE06": {"moments_and_shares": "Hirshfeld's and Voronoi's, in our DFT code", "nearest_atoms_of_the_replaced_atom_Å": {"O": [1.83, 1.91, 1.98, 1.99, 2.12, 2.15]}, "by_charge": {"+1": {"nearest_atoms_Å": {"O": [1.95, 1.99, 2.15, 2.24, 2.25]}, "guest_off_its_site_Å": 0.27, "largest_move_of_a_host_atom_Å": 0.73, "the_cell's_moment_μB": 0, "highest_filled_orbital": {"eV": -0.08, "percent_on_the_guest": 0}, "lowest_empty_orbital": {"eV": 4.85, "percent_on_the_guest": 0}}, "-1": {"nearest_atoms_Å": {"O": [2.0, 2.06, 2.1, 2.22, 2.22]}, "guest_off_its_site_Å": 0.04, "largest_move_of_a_host_atom_Å": 0.15, "the_cell's_moment_μB": 0, "highest_filled_orbital": {"eV": -0.13, "percent_on_the_guest": 0}, "lowest_empty_orbital": {"eV": 4.88, "percent_on_the_guest": 0}}}}, "DD-RSH-CAM": {"moments_and_shares": "Hirshfeld's and Voronoi's, in our DFT code", "nearest_atoms_of_the_replaced_atom_Å": {"O": [1.82, 1.9, 1.98, 1.99, 2.12, 2.14]}, "by_charge": {"+1": {"nearest_atoms_Å": {"O": [1.95, 1.99, 2.14, 2.24, 2.25]}, "guest_off_its_site_Å": 0.26, "largest_move_of_a_host_atom_Å": 0.72, "the_cell's_moment_μB": 0, "highest_filled_orbital": {"eV": -0.09, "percent_on_the_guest": 0}, "lowest_empty_orbital": {"eV": 5.77, "percent_on_the_guest": 0}}, "0": {"nearest_atoms_Å": {"O": [1.96, 2.04, 2.06, 2.08, 2.12, 2.22]}, "guest_off_its_site_Å": 0.21, "largest_move_of_a_host_atom_Å": 0.16, "the_cell's_moment_μB": 1, "moment_on_the_guest_μB": 0.01, "highest_filled_orbital": {"eV": -0.16, "percent_on_the_guest": 0}, "lowest_empty_orbital": {"eV": 3.88, "percent_on_the_guest": 5}}, "-1": {"nearest_atoms_Å": {"O": [1.93, 2.0, 2.06, 2.1, 2.21, 2.22]}, "guest_off_its_site_Å": 0.03, "largest_move_of_a_host_atom_Å": 0.14, "the_cell's_moment_μB": 0, "highest_filled_orbital": {"eV": -0.15, "percent_on_the_guest": 0}, "lowest_empty_orbital": {"eV": 5.78, "percent_on_the_guest": 0}}}}}, "structure": {"host": {"relaxed_in": "r²SCAN", "relaxed_by": "our DFT code", "cell": {"a": 12.823, "b": 4.867, "c": 5.535, "beta": 103.8}, "sites": [["Ta", "8f", 0.1403, 0.2463, 0.2657], ["O", "4e", 0, 0.1033, 0.25], ["O", "8f", 0.1103, 0.4453, 0.9752], ["O", "8f", 0.2049, 0.0705, 0.6276]], "starting_structure": "a calculated one from the Open Quantum Materials Database"}, "defect_in_r²SCAN": {"supercell_vectors_Å": [[6.411, -7.301, 0.028], [-7.755, -2.434, 5.341], [-5.068, -7.301, -5.397]], "the_16_nearest_atoms_from_the_guest_by_charge_Å": {"+1": [["O", -1.85, -0.62, 0.03], ["O", 0.07, 1.21, -1.54], ["O", 1.19, -1.42, -0.72], ["O", 0.16, 1.84, 1.15], ["O", 0.43, -0.64, 2.12], ["O", 1.57, 1.39, 0.9], ["O", -0.97, -1.46, -2.6], ["O", -0.54, -3.11, 1.21], ["O", 2.9, -1.12, 1.41], ["O", -2.78, 1.73, -1.17], ["Ta", -3.51, 0.23, -0.09], ["Ta", 0.8, -2.21, -2.62], ["Ta", 2.24, 0.2, 2.72], ["Ta", -0.57, -2.19, 2.81], ["Ta", 3.01, -2.19, -0.11], ["O", 2.63, 1.82, -1.92]], "0": [["O", -1.84, -0.69, -0.2], ["O", -0.69, 1.67, 1.0], ["O", 0.13, 1.03, -1.8], ["O", 1.11, -1.52, -0.89], ["O", 0.38, -0.77, 1.94], ["O", 1.91, 1.01, 0.54], ["Ta", 2.24, 0.13, 2.45], ["O", -1.06, -1.59, -2.87], ["O", -0.62, -3.24, 1.01], ["O", 2.88, -1.37, 1.31], ["O", -2.84, 1.59, -1.39], ["Ta", -3.54, 0.09, -0.27], ["Ta", -0.64, -2.33, 2.62], ["O", 2.45, 1.63, -2.19], ["O", 1.06, 3.42, -0.84], ["Ta", 0.72, -2.29, -2.79]], "-1": [["O", 0.02, 1.0, -1.67], ["O", -1.84, -0.79, -0.08], ["O", -0.69, 1.58, 1.14], ["O", 1.11, -1.59, -0.77], ["O", 1.91, 0.94, 0.63], ["O", 0.39, -0.84, 2.03], ["Ta", 2.21, 0.07, 2.54], ["O", -1.06, -1.66, -2.75], ["O", -2.84, 1.52, -1.29], ["Ta", -3.52, 0.01, -0.17], ["O", 2.89, -1.44, 1.42], ["O", -0.63, -3.33, 1.12], ["O", 1.05, 3.35, -0.73], ["Ta", 0.72, -2.38, -2.66], ["Ta", -0.63, -2.37, 2.7], ["O", 2.57, 1.62, -2.1]]}}}, "notes": {"on all the methods": ["Charges from +1 to −1 were calculated, in a supercell of 70 atoms whose images lie 9.7 Å apart. There, at one mean-value k-point, away from Γ, VASP relaxed 60 defect structures with PBEsol, and then, with r²SCAN, the best at each charge that the defect held. A relaxation stops, often at its first step in the second functional, once it is predicted to gain under 4 meV more in the first or 8 meV in the second (16 after its first step), and that gain is counted. One that runs out of steps may have up to 50 meV left. The size correction (after Kumagai and Oba) uses a static permittivity of 20 to 47 by axis. Of the structures in PBEsol, 16 began from random distortions, at charges of +1 and −1, and eleven of these came to no usable end. Where PBEsol left other forms near the best there, the lowest few were relaxed in r²SCAN too. Last, at +1, 16 in PBEsol began with two of the host's O atoms joined. That stage found no clearly lower state that is counted.", "The search didn't go past a charge of +1, at which two O are bonded to each other. Such a state can often take a further hole, so a higher charge may be stable.", "This Zr has no valence electron left to give once the defect's charge is −1, so at +1 the further holes are on the host's atoms.", "Only the nearest neighbours are listed, so longer bonds may be left out.", "Every value leaves out spin–orbit coupling, which in r²SCAN narrows the host's gap by 0.03 eV (1%).", "The host was relaxed with its symmetry kept. On a coarser k-mesh that both codes took, VASP's gap with the supercell's PAW files differs from our DFT code's in HSE06 by −0.093 eV (−2.0%), and in DD-RSH-CAM by −0.162 eV (−2.9%). The conduction-band bottom is set by our DFT code's gap, so depths below it from VASP's cells would change by as much against VASP's own.", "DD-RSH-CAM's share of exact exchange comes from the electronic permittivity in r²SCAN, and wasn't made self-consistent. Fitted to the screening in the random-phase approximation on r²SCAN's bands, its inverse range is 1.43 Å⁻¹.", "The search can still miss a lower structure. In 91 settled defects of a random sample, twelve further random starting structures at each charge that they held lowered the least energy at some Fermi level by over 0.1 eV in 11, in r²SCAN's first supercell. The median of those falls was 0.4 eV (17% of the gap), and the largest 1.9 eV. Counting unstable charges too, 27 of 424 states fell by over 0.1 eV. This record's values include no such further random structures.", "To scale any error here, 0.1 eV is 2.1% of this crystal's gap in HSE06. The tests and other runs of ours that the methods' notes cite mostly used earlier builds of the programs."], "on r²SCAN": ["Aligned by the mean electrostatic potential, HSE06's valence-band top lies 0.72 eV below r²SCAN's, and its conduction-band bottom 0.39 eV above r²SCAN's, whose gap is 3.63 eV with the supercell's settings. Unless it is said below, a deep level stays put while those edges move, so its depth changes by that edge's shift.", "With r²SCAN, VASP also relaxed the states that are stable or nearly so in a larger supercell, of 168 atoms whose images lie 12.8 Å apart, and corrected them likewise. That changed their energies by +0.07 eV at +1, −0.02 eV at 0 with the hole trapped and +0.01 eV at −1. The results include those changes, while the structures and the relaxation that follows a capture are the first cell's. Any other charge takes the change of the nearest one that was repeated without a trapped carrier. Counting from the valence-band top, the first cell alone gave (+1/−1) at 0.84 eV.", "At the level (0/−1) the hole is localised on a single O (one with 1 Ta and 1 Zr neighbours). Its energy is taken from the orbital that it empties, in the distorted cell with that orbital filled, since r²SCAN would spread it out, and moves with the valence-band top from r²SCAN to HSE06.", "At a charge of −1, it has 6 O at 1.95 to 2.23 Å, where Ta had 6 O at 1.84 to 2.15 Å. At a charge of +1, it has 6 O at 1.95 to 2.28 Å, where Ta had 6 O at 1.84 to 2.15 Å, and lies 0.3 Å off the site, and one O atom has moved 0.7 Å off its site, and two O have formed a bond of 1.50 Å. At a charge of 0 the defect has the localised hole. 64% of its orbital is on one O, with 16% on another O nearby. The first O's bond to Ta, of 1.89 Å, lengthens by 0.12 Å, and its bond to Zr, of 1.95 Å, lengthens by 0.13 Å.", "At a charge of 0 the defect can capture an electron from the conduction-band bottom, which frees 3.92 eV. The atoms then move, by 2.9 amu^½ Å in mass-weighted distance, and give 1.20 eV to phonons, so the emission peaks at 2.72 eV. Of that relaxation, 0.32 eV is the correction for the cell's size, mostly for the ions' polarisation beyond it. The motion and its forces are only those within the cell. By the forces that set off that motion, the phonons' mean energy is 54 meV, and so the Huang–Rhys factor is 22. That makes the band 0.60 eV wide at half its height in the cold, and 0.68 eV at 300 K. The two states' parabolas cross 1.5 eV up, which is the classical barrier to capture without light. Any error in HSE06's gap passes into these energies. Stiff modes rule the phonons' mean energy, so the Huang–Rhys factor is a lower bound. This isn't the light of a transition within Zr's own d or f shells, which wasn't calculated. In our tests of an earlier version of this method in GaN, emission peaks were 0.15 to 0.9 eV too low, or 4 to 26% of its gap.", "Where Zr has a partly filled d or f shell, its levels are less sure, since r²SCAN misplaces such a shell.", "By this method a hole also traps itself in the perfect crystal, by 0.50 eV, so no more than the rest of its depth binds it to the defect.", "O₂ is taken as no richer than at 1000 K and 1 bar, and all else is at 0 K. With the Fermi level less than 1.67 eV below the conduction-band bottom its energy is below zero, so it would form until it had pushed the Fermi level back.", "The charge 0 is stable by only 0.01 eV, which is within this method's error, so it may not be stable at all. In such a compound of Ta, HSE06's gap may be too wide as well as too narrow, and the levels' depths err with it. The edges' error also passes into the formation energies of charged states, and of those with a shallow or localised carrier.", "The chemical potentials rest on energies at 0 K in r²SCAN, by our DFT code, of the elements, the host and any competing phases, each relaxed within its symmetry and searched for lower magnetic states in small cells. Those phases were picked from lists of known and predicted crystals by earlier calculations and learned potentials' estimates, so one may have been missed. Unmeasured cells that seem to be only the host with a little of the guest weren't counted."], "on HSE06": ["Our DFT code then relaxed the perfect cell and three of the defect's structures in HSE06, on the same lattice. The perfect cell's atoms moved by up to 0.04 Å, which gained 0.10 eV, and the defect's structures were given the same moves beforehand. The valence-band top and the gap of 4.75 eV are HSE06's by our DFT code for the crystal's own cell, whose atoms were relaxed likewise, but on a k-mesh and with its symmetry kept. That widened the gap by 0.01 eV.", "At each structure's end our DFT code searched for a lower electronic state, with the net spin free. The atoms were held in that search, so it can miss a state that is lower only once they have moved. For the states that count it found none more than 0.03 eV lower.", "With r²SCAN, VASP also relaxed the states that are stable or nearly so in a larger supercell, of 168 atoms whose images lie 12.8 Å apart, and corrected them likewise. That changed their energies by +0.07 eV at +1, −0.02 eV at 0 and +0.01 eV at −1. HSE06 wasn't run in that cell, and its energies at those charges are given the same changes. Any other charge takes the change of the nearest one that was repeated without a trapped carrier. Where its own hole is spread and not trapped, that state takes the change of the one without it.", "As the Fermi level rises through the gap, the defect's charge goes from +1 to −1. (+1/−1) lies 0.94 eV above the valence-band top and 3.81 eV below the conduction-band bottom. It takes more than one electron at once (negative U), and there the charge 0 lies 0.15 eV higher.", "Counting from the valence-band top, the study from r²SCAN's energies, in HSE06's gap of 4.74 eV on r²SCAN's structure, has (+1/0) at 0.80 eV; (0/−1) at 0.82 eV. That study's energy at a charge of 0 isn't plain r²SCAN's, whose self-interaction tends to spread a carrier. The trapped hole's energy is taken from its orbital, as calculated in the same structure without that carrier.", "The defect's own relaxation in HSE06 gained 0.04 eV at +1, 0.03 eV at 0 and 0.01 eV at −1. With self-interaction taken out, the study in r²SCAN traps a hole 0.82 eV from the valence-band top, at a charge of 0. Methods can differ by half an eV or more on such a carrier, even on one structure.", "The following capture's numbers are only for information, and aren't settled, since one of its two states isn't counted as stable. At a charge of 0 the defect can capture an electron from the conduction-band bottom, which frees 3.95 eV. The atoms then move, by 3.5 amu^½ Å in mass-weighted distance, and give 1.65 eV to phonons, so the emission peaks at 2.30 eV. Of that relaxation, 0.36 eV is the correction for the cell's size, mostly for the ions' polarisation beyond it. The motion and its forces are only those within the cell. By the forces that set off that motion, the phonons' mean energy is 54 meV, and so the Huang–Rhys factor is 31. That makes the band 0.70 eV wide at half its height in the cold, and 0.80 eV at 300 K. The two states' parabolas cross 0.80 eV up, which is the classical barrier to capture without light. Any error in HSE06's gap passes into these energies. This capture is at the level (0/−1), 0.80 eV above the valence-band top and 3.95 eV below the conduction-band bottom. That isn't among the levels above, since the state at a charge of 0 misses being stable by 0.15 eV where it comes nearest. In that state, with one unpaired electron and 76% of the atoms' spin on one O, it has 6 O at 1.97 to 2.22 Å, where Ta had 6 O at 1.83 to 2.15 Å.", "Where Zr has a partly filled d or f shell, its levels are less sure, since its starting structures and spins come from semilocal functionals, and a hybrid too can misplace such a shell.", "In such a compound of Ta, HSE06's gap may be too wide as well as too narrow, and the levels' depths err with it."], "on DD-RSH-CAM": ["Our DFT code then relaxed the perfect cell and three of the defect's structures in DD-RSH-CAM, on the same lattice. The perfect cell's atoms moved by up to 0.07 Å, which gained 0.39 eV, and the defect's structures were given the same moves beforehand. The valence-band top and the gap of 5.64 eV are DD-RSH-CAM's by our DFT code for the crystal's own cell, whose atoms were relaxed likewise, but on a k-mesh and with its symmetry kept. That widened the gap by 0.02 eV. DD-RSH-CAM's share of exact exchange falls from 100% at short range to 19% at long range, which is the inverse of the crystal's electronic permittivity, and is half way between at 0.3 Å. Where a band edge is made of d levels whose shell isn't full, DD-RSH-CAM's gap can be far too wide: by 1 to 3 eV in the monoxides from MnO to NiO (Liu et al., 2020, J. Phys.: Condens. Matter 32, 015502). In our tests it is 0.7 eV too wide in TiO₂, whose shell is empty, and in LiCoO₂, whose cobalt has no moment, it is 6.5 eV where HSE06 gives 4.2.", "At each structure's end our DFT code searched for a lower electronic state, with the net spin free. The atoms were held in that search, so it can miss a state that is lower only once they have moved. For the states that count it found none more than 0.03 eV lower.", "With r²SCAN, VASP also relaxed the states that are stable or nearly so in a larger supercell, of 168 atoms whose images lie 12.8 Å apart, and corrected them likewise. That changed their energies by +0.07 eV at +1, −0.02 eV at 0 and +0.01 eV at −1. DD-RSH-CAM wasn't run in that cell, and its energies at those charges are given the same changes. Any other charge takes the change of the nearest one that was repeated without a trapped carrier. Where its own hole is spread and not trapped, that state takes the change of the one without it.", "As the Fermi level rises through the gap, the defect's charge goes from +1 to 0, then −1. (+1/0) lies 1.55 eV above the valence-band top and 4.09 eV below the conduction-band bottom. (0/−1) lies 1.67 eV above the valence-band top and 3.97 eV below the conduction-band bottom.", "Counting from the valence-band top, the study from r²SCAN's energies, in HSE06's gap of 4.7 eV, has (+1/0) at 0.80 eV; (0/−1) at 0.82 eV. That puts (+1/0) 3.94 eV and (0/−1) 3.92 eV below HSE06's conduction-band bottom. That study's energy at a charge of 0 isn't plain r²SCAN's, whose self-interaction tends to spread a carrier. The trapped hole's energy is taken from its orbital, as calculated in the same structure without that carrier.", "At a charge of −1, it has 6 O at 1.93 to 2.22 Å, where Ta had 6 O at 1.82 to 2.14 Å. At a charge of 0, with one unpaired electron and 82% of the atoms' spin on one O, it has 6 O at 1.96 to 2.22 Å, where Ta had 6 O at 1.82 to 2.14 Å.", "The defect's own relaxation in DD-RSH-CAM gained 0.05 eV at +1, 0.08 eV at 0 and 0.01 eV at −1. With self-interaction taken out, the study in r²SCAN traps a hole 0.82 eV from the valence-band top, at a charge of 0. Methods can differ by half an eV or more on such a carrier, even on one structure.", "At a charge of 0 the defect can capture an electron from the conduction-band bottom, which frees 3.97 eV. The atoms then move, by 3.6 amu^½ Å in mass-weighted distance, and give 1.79 eV to phonons, so the emission peaks at 2.19 eV. Of that relaxation, 0.36 eV is the correction for the cell's size, mostly for the ions' polarisation beyond it. The motion and its forces are only those within the cell. By the forces that set off that motion, the phonons' mean energy is 53 meV, and so the Huang–Rhys factor is 34. That makes the band 0.72 eV wide at half its height in the cold, and 0.82 eV at 300 K. The two states' parabolas cross 0.67 eV up, which is the classical barrier to capture without light. Any error in DD-RSH-CAM's gap passes into these energies. Stiff modes rule the phonons' mean energy, so the Huang–Rhys factor is a lower bound. This isn't the light of a transition within Zr's own d or f shells, which wasn't calculated. This hybrid's light, as it's calculated here, wasn't checked against measurement.", "Where Zr has a partly filled d or f shell, its levels are less sure, since its starting structures and spins come from semilocal functionals, and a hybrid too can misplace such a shell.", "The charge 0 is stable by only 0.06 eV, which is within this method's error, so it may not be stable at all.", "The search can miss holes that are trapped on separate anions, and the hybrid was given a further start for them only where its notes say so, on one choice of atoms. So a state with several holes may lie lower than any here, by some tenths of an eV or more, which would move or add levels on the valence band's side."]}, "run_times": ["HSE06 single point, with a search for lower states, in our DFT code, 2 runs (70 atoms): 306 to 444 s each on 8 vCPUs (AMD EPYC, Intel Xeon).", "HSE06 relaxation, with a search for lower states, in our DFT code (70 atoms): 16 s on one H200.", "HSE06 band edges of the host in our DFT code (14 atoms): 24 s on 16 vCPUs (AMD EPYC).", "HSE06 relaxation of the host's own cell in our DFT code (14 atoms): 191 s on 8 vCPUs (Intel Xeon).", "HSE06 band edges of the host in our DFT code (14 atoms): 157 s on 8 vCPUs (Intel Xeon).", "HSE06 relaxation, with a search for lower states, in our DFT code, 3 runs (70 atoms): 1,415 to 1,613 s each on 8 vCPUs (AMD EPYC, Intel Xeon).", "DD-RSH-CAM single point, with a search for lower states, in our DFT code, 2 runs (70 atoms): 620 to 651 s each on 8 vCPUs (AMD EPYC, Intel Xeon).", "DD-RSH-CAM relaxation, with a search for lower states, in our DFT code, 4 runs (70 atoms): 625 to 2,365 s each on 8 vCPUs (AMD EPYC, Intel Xeon).", "DD-RSH-CAM band edges of the host in our DFT code (14 atoms): 86 s on 16 vCPUs (AMD EPYC).", "DD-RSH-CAM relaxation of the host's own cell in our DFT code (14 atoms): 487 s on 8 vCPUs (Intel Xeon).", "DD-RSH-CAM band edges of the host in our DFT code (14 atoms): 159 s on 8 vCPUs (AMD EPYC).", "HSE06 single point of a reference in our DFT code, 2 runs (1 to 2 atoms): 27 to 41 s each on 8 vCPUs (AMD EPYC).", "r²SCAN single point, with a search for lower states, in our DFT code, 4 runs (70 atoms): 41 to 163 s each on 8 vCPUs (AMD EPYC, Intel Xeon).", "r²SCAN single point of a reference in our DFT code, 2 runs (1 to 2 atoms): 4 to 8 s each on 8 vCPUs (AMD EPYC)."]}